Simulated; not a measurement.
{"formula": "HfTa2Co9", "space_group": "R-3m", "property": "Bader charges", "method": {"name": "r²SCAN, with Bader's analysis of the density", "program": "our DFT code", "known_error": "In our tests on over 100 crystals, our DFT code's and VASP's mean charges of an element differed by 0.01 e in the median, and by about 0.3 e at most, in perchlorates, where our DFT code's match a calculation with all the electrons."}, "notes": ["A Bader charge is not an oxidation state: in a salt it's usually smaller, and in an alloy it also counts how the atoms share the space.", "Our own script averages the atoms' charges, and gives any maximum of the density on a bond between two like atoms of a non-metal or metalloid to those atoms.", "Electrons between the atoms, as in an electride, count as an atom's unless the density has a maximum there.", "The values leave out spin–orbit coupling.", "The remaining notes are on the crystal's structure and ground state.", "r²SCAN puts the magnetic metals Cr, Fe and Co too low in energy beside many of their compounds, so one that has been made can seem unstable, most of all where that element is among its competing phases.", "r²SCAN can give a metal moments that are too large, or that the real one lacks, and can choose the wrong order."], "values": {"mean_charges_e": {"Hf": 1.68, "Ta": 0.97, "Co": -0.4}, "mean_basin_volumes_Å3": {"Hf": 13.5, "Ta": 14.7, "Co": 12.2}}, "structure": {"cell": {"a": 4.742, "c": 23.462}, "sites": [["Hf", "3a", 0, 0, 0], ["Ta", "6c", 0, 0, 0.1428], ["Co", "3b", 0, 0, 0.5], ["Co", "6c", 0, 0, 0.333], ["Co", "18h", 0.1659, 0.8341, 0.249]], "relaxed_in": "r²SCAN", "starting_structure": "a calculated one from the Alexandria database"}, "ground_state": {"method": "r²SCAN", "program": "our DFT code", "energy_above_hull_meV_per_atom": 63, "magnetic_order": "ferromagnetic"}, "run_times": {"this_property": ["Our DFT code, r²SCAN single point with Bader charges (12 atoms, 784 k-points, spin-polarised): 2.0 min on 16 vCPUs (Intel Xeon)."]}}